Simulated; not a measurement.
{"formula": "Cs2HfF6", "space_group": "P-3m1", "property": "the optical frequencies, with the atoms that move in each", "method": {"name": "lattice dynamics at Γ, starting from the crystal as relaxed in HSEsol", "program": "our DFT code", "run_in": "HSEsol", "as_run": ["Our DFT code calculated the vibrations at Γ by perturbation theory in HSEsol, for the relaxed crystal. The force constants come from a coarser k-mesh than usual, and are corrected by the change that r²SCAN shows between the two."], "in_general": "The harmonic frequencies at the zone centre of the primitive cell are calculated in the ground state's own method and magnetic order, for a metal or an insulator. They leave out the longitudinal shift, anharmonicity and the rest of the zone, so they can't show that a crystal is stable. Against 15 or more crystals' measurements, r²SCAN's and HSE06's highest frequency was typically 2 or 3% off, more if soft. Our DFT code gives the force constants, or VASP the forces on displaced atoms, from which our own scripts take them. The scripts impose the crystal's symmetry and the acoustic sum rule, and find the modes."}, "notes": ["Our DFT code calculated the vibrations at Γ by perturbation theory in HSEsol, for the relaxed crystal. The force constants come from a coarser k-mesh than usual, and are corrected by the change that r²SCAN shows between the two."], "structure": {"cell": {"a": 6.337, "c": 4.974}, "sites": [["Cs", "2d", "1/3", "2/3", 0.3058], ["Hf", "1a", 0, 0, 0], ["F", "6i", 0.1515, 0.8485, 0.7787]], "relaxed_in": "HSEsol", "starting_structure": "a measured one from the Crystallography Open Database"}, "values": {"lowest_optical_vibration_at_Γ_in_cm⁻¹": 52, "highest_vibration_at_Γ_without_the_longitudinal_shift_in_cm⁻¹": 592}, "notes_on_the_results": {"notes": ["Optical vibrations at Γ in cm⁻¹, each with the element that has the largest share of its kinetic energy: 52 (100% Cs), 58 (52% Cs), 59 (100% F), 64 (×2, 63% Cs), 70 (×2, 63% F), 72 (×2, 52% Cs), 134 (×2, 100% F), 149 (100% F), 162 (74% F), 198 (×2, 72% F), 232 (×2, 100% F), 246 (100% F), 472 (86% F), 478 (×2, 84% F), 486 (×2, 100% F), 592 (100% F). In a polar crystal these are the transverse frequencies.", "Each element's frequency in cm⁻¹, if one of its atoms moved in every primitive cell, all in step, with the other atoms held, as a root mean square over sites and directions: Cs 56, Hf 215 and F 309. The root mean square of all the frequencies at Γ, with the three acoustic ones as zero, is 263 cm⁻¹."]}, "run_times": {"this_calculation": ["Our DFT code, HSEsol DFPT Γ-point phonons with their ground state (9 atoms, 48 k-points): 4.8 min on 16 vCPUs (AMD EPYC).", "Our DFT code, r²SCAN DFPT Γ-point phonons with their ground state, 2 runs (9 atoms): 33 s (80 k-points) and 40 s (48 k-points) on 16 vCPUs (AMD EPYC).", "Together these used 95 vCPU-minutes."]}}